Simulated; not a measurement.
{"formula": "Y2Ni2Pd", "space_group": "Immm", "property": "relaxed structure and formation energy", "method": {"name": "r²SCAN", "program": "dft", "known_error": "On alloys and other crystals with few anions or none in our tests, it missed measured formation enthalpies by 0.05 eV per atom and volumes by 1.5% on average. Its competing phases and elements may have used any of our builds. Put on one zero, their energies agreed within 0.13 meV per atom in nine of ten, but about one magnetic run in fifty ended in another state."}, "notes": ["A learned potential took the relaxation's first steps, and DFT finished it. No distortion of lower symmetry was looked for, except any that an order of spins or orbitals brings, so the crystal may be unstable against one.", "The hull is built from a list of measured and predicted phases of these elements, in the same method. Most of those were relaxed by a learned potential and then loosely by DFT, which in a few left the potential's cell as it was.", "In our tests the cohesive energies of 22 transition metals missed by 0.4 eV per atom on average, and a compound carries its elements' errors in proportion.", "The states at the Fermi level are averaged over about 0.1 eV.", "The formation energy is relative to hcp Y (ferromagnetic in r²SCAN, unlike the real metal; the moments lower that metal by about 40 meV per Y atom), ferromagnetic fcc Ni and fcc Pd (ferromagnetic in r²SCAN, unlike the real metal; the moments lower that metal by about 10 meV per Pd atom).", "Our list of phases has no other structure of this formula, so none was compared."], "values": {"formation_energy_eV_per_atom": -0.523, "energy_above_hull_meV_per_atom": 68, "cohesive_energy_eV_per_atom": 4.85, "band_gap_eV": 0.0, "states_at_fermi_level_per_eV_per_atom": 0.81, "unenhanced_sommerfeld_coefficient_mJ_per_K2_per_mol_of_atoms": 1.91, "density_g_per_cm3": 7.26, "volume_Å3_per_atom": 18.37, "magnetic_order": "none", "dimensions_of_bonding": 3, "is_polar": false, "nearest_neighbours_Å": {"Ni–Ni": 2.32, "Ni–Pd": 2.66, "Y–Ni": 2.81}, "neighbours": {"Y": "6 Ni (2 at 2.81 and 4 at 2.89 Å), 4 Pd (2 at 3.02 and 2 at 3.33 Å) and 5 Y (1 at 3.39 and 4 at 3.56 Å)", "Ni": "1 Ni at 2.32 Å, 2 Pd at 2.66 Å and 6 Y (2 at 2.81 and 4 at 2.89 Å)", "Pd": "4 Ni at 2.66 Å and 8 Y (4 at 3.02 and 4 at 3.33 Å)"}, "lowest_mixture_of_other_formulas": [{"formula": "Y15Ni32", "space_group": "F-43m", "share_of_atoms": 0.553, "formation_energy_eV_per_atom": -0.371, "structure_is_from": "the Materials Project"}, {"formula": "YPd", "space_group": "Cmcm", "share_of_atoms": 0.4, "formation_energy_eV_per_atom": -0.921, "structure_is_from": "the Materials Project"}, {"formula": "YNi", "space_group": "Pnma", "share_of_atoms": 0.047, "formation_energy_eV_per_atom": -0.374, "structure_is_from": "the Materials Project"}], "energy_above_that_mixture_meV_per_atom": 68}, "structure": {"cell": {"a": 4.083, "b": 5.741, "c": 7.835}, "sites": [["Y", "4i", 0, 0, 0.2839], ["Ni", "4g", 0, 0.2981, 0], ["Pd", "2b", 0, 0.5, 0.5]], "relaxed_in": "r²SCAN", "before_relaxation": {"source": "a calculated one from the Alexandria database", "space_group": "Immm", "cell": {"a": 4.126, "b": 5.741, "c": 7.94}, "sites": [["Y", "4i", 0, 0, 0.2857], ["Ni", "4g", 0, 0.2954, 0], ["Pd", "2b", 0, 0.5, 0.5]]}}, "notes_on_the_results": {"notes": ["No lower state came from starting with parallel or opposed spins."]}, "run_times": {"relaxation_and_ground_state": ["The learned potential PET-OMat, first guess at the structure, which DFT may not use (5 atoms): 11 s on 4 vCPUs (Intel Xeon).", "r²SCAN single point, 15 runs: from 8 s (5 atoms, 360 k-points, light settings) to 27 s (10 atoms, 180 k-points, spin-polarised, light settings) on 4 vCPUs (AMD EPYC), summing to 4.2 min.", "r²SCAN single point, 2 runs (10 atoms, 180 k-points, spin-polarised, light settings): 11 s each on 16 vCPUs (AMD EPYC).", "r²SCAN relaxation (5 atoms, 576 k-points, 6 steps): 30 s on 4 vCPUs (AMD EPYC).", "r²SCAN single point with band energies (5 atoms, 576 k-points, bands at 356 k-points): 18 s on 4 vCPUs (AMD EPYC).", "Together these used 27 vCPU-minutes."]}}